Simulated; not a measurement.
{"formula": "Sc2Hf2Co3", "space_group": "R-3m", "property": "relaxed structure and formation energy", "method": {"name": "r²SCAN", "program": "dft", "known_error": "On magnetic metals in our tests, it missed measured formation enthalpies by 0.08 eV per atom and volumes by 2% on average. Its competing phases and elements may have used any of our builds. Put on one zero, their energies agreed within 0.13 meV per atom in nine of ten, but about one magnetic run in fifty ended in another state."}, "notes": ["A learned potential took the relaxation's first steps, and DFT finished it. No distortion of lower symmetry was looked for, except any that an order of spins or orbitals brings, so the crystal may be unstable against one.", "The values with spin–orbit coupling rest on a further run, with no atom moved and the spins started along c. All the others leave it out.", "The hull is built from a list of measured and predicted phases of these elements, in the same method. Most of those were relaxed by a learned potential and then loosely by DFT, which in a few left the potential's cell as it was.", "In our tests the cohesive energies of 22 transition metals missed by 0.4 eV per atom on average, and a compound carries its elements' errors in proportion.", "The states at the Fermi level are averaged over about 0.1 eV.", "A label such as Co1 counts that element's sites, in the structure's order.", "The formation energy is relative to hcp Sc (ferromagnetic in r²SCAN, unlike the real metal; the moments lower that metal by about 40 meV per Sc atom), hcp Hf and ferromagnetic fcc Co (lower in r²SCAN than its usual form).", "Our list of phases has no other structure of this formula, so none was compared.", "r²SCAN puts the magnetic metals Cr, Fe and Co too low in energy beside many of their compounds, so one that has been made can seem unstable, most of all where that element is among its competing phases. In our tests, the formation energies of CoSb, Co₂P, Zr₂Co, HfCo₂, FeGe, FeSi and Cr₃Si lay about 0.1 to 0.2 eV per atom above measured ones, but those of Pt's alloys with Cr or Fe (CrPt₃, FePt, FePt₃ and Fe₃Pt) lay about as far below.", "r²SCAN can give a metal moments that are too large, or that the real one lacks, and can choose the wrong order."], "values": {"formation_energy_eV_per_atom": -0.19, "energy_above_hull_meV_per_atom": 152, "cohesive_energy_eV_per_atom": 5.18, "band_gap_eV": 0.0, "states_at_fermi_level_per_eV_per_atom": 0.46, "unenhanced_sommerfeld_coefficient_mJ_per_K2_per_mol_of_atoms": 1.09, "density_g_per_cm3": 8.63, "volume_Å3_per_atom": 17.15, "magnetic_order": "antiferromagnetic", "kind_of_order_is_decided_in_this_method": true, "net_moment_μB_per_formula_unit": 0.0, "formation_energy_with_spin_orbit_eV_per_atom": -0.194, "band_gap_with_spin_orbit_eV": 0.0, "states_at_fermi_level_with_spin_orbit_per_eV_per_atom": 0.46, "dimensions_of_bonding": 3, "is_polar": false, "nearest_neighbours_Å": {"Hf–Co": 2.6, "Sc–Co": 2.7}, "neighbours": {"Sc": "7 Co (4 at 2.70 and 3 at 2.72 Å), 3 Hf at 3.09 Å and 3 Sc at 3.16 Å", "Hf": "5 Co (1 at 2.60, 1 at 2.66 and 3 at 2.71 Å), 3 Hf at 3.09 Å and 3 Sc at 3.09 Å", "Co1": "2 Hf at 2.66 Å, 6 Sc at 2.72 Å and 6 Co at 3.12 Å", "Co2": "4 Hf (1 at 2.60 and 3 at 2.71 Å), 4 Sc at 2.70 Å and 3 Co at 3.12 Å"}, "lowest_mixture_of_other_formulas": [{"formula": "ScHf2Co3", "space_group": "P4/mmm", "share_of_atoms": 0.857, "formation_energy_eV_per_atom": -0.399, "structure_is_from": "Alexandria"}, {"formula": "Sc", "share_of_atoms": 0.143}], "energy_above_that_mixture_meV_per_atom": 152}, "structure": {"cell": {"a": 4.437, "c": 21.123}, "sites": [["Sc", "6c", 0, 0, 0.377], ["Hf", "6c", 0, 0, 0.1257], ["Co", "3a", 0, 0, 0], ["Co", "6c", 0, 0, 0.2489]], "relaxed_in": "r²SCAN", "before_relaxation": {"source": "a calculated one from the Alexandria database", "space_group": "R-3m", "cell": {"a": 4.427, "c": 21.198}, "sites": [["Sc", "6c", 0, 0, 0.3766], ["Hf", "6c", 0, 0, 0.1257], ["Co", "3a", 0, 0, 0], ["Co", "6c", 0, 0, 0.2488]]}}, "run_times": {"relaxation_and_ground_state": ["The learned potential PET-OMat, first guess at the structure, which DFT may not use (7 atoms): 9 s on 4 vCPUs (AMD EPYC).", "r²SCAN single point, 8 runs: from 10 s (7 atoms, 392 k-points, light settings) to 38 s (7 atoms, 864 k-points, spin-polarised) on 4 vCPUs (AMD EPYC), summing to 3.0 min.", "r²SCAN single point, 5 runs (14 atoms, spin-polarised): from 14 s to 23 s (both of those: 196 k-points, light settings) on 16 vCPUs (AMD EPYC), summing to 93 s.", "r²SCAN relaxation, 3 runs (spin-polarised): from 15 s (14 atoms, 196 k-points, 6 steps) to 35 s (14 atoms, 432 k-points, 4 steps) on 16 vCPUs (AMD EPYC), summing to 68 s.", "r²SCAN single point with band energies (14 atoms, 432 k-points, bands at 111 k-points, spin-polarised): 20 s on 16 vCPUs (AMD EPYC).", "r²SCAN single point with density of states (14 atoms, 100 k-points, 800-point k-mesh for the density of states, spin-polarised): 17 s on 16 vCPUs (AMD EPYC).", "r²SCAN+SOC single point with density of states (14 atoms, 100 k-points, 800-point k-mesh for the density of states): 96 s on 16 vCPUs (AMD EPYC).", "Together these used 91 vCPU-minutes."]}}